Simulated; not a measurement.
{"formula": "BaBiO3", "space_group": "Fm-3m", "property": "Seebeck coefficient against doping and temperature", "of": {"carriers": "electrons"}, "method": {"name": "Boltzmann equation at a constant relaxation time, on HSE06's bands with spin–orbit coupling, as our own script fitted them to its levels and r²SCAN's", "program": "The DFT code and BoltzTraP2 26.3.1", "known_error": "In our tests on five undoped semimetals at 300 K, it had the wrong sign in two, and missed the measured coefficients by 8 to 79 μV/K, while it gave another, Fe₂VAl, a false gap of about 1 eV. In later tests with the DFT code on ScAs and WSi₂, whose bands overlap by over 1 eV, it had the right signs, and missed their small coefficients by up to 7 μV/K. In our tests on 16 doped crystals with gaps under 1 eV in r²SCAN, it missed 66 measured coefficients by 20 μV/K in the median, and nine in ten by under 70."}, "notes": ["BoltzTraP2 interpolated the bands from 296 k-points that symmetry leaves distinct, and misses further points near the edges by about 1 meV.", "The undoped values hang on the gap, and the coefficient above all on the assumption that electrons and holes have the same relaxation time.", "Each mass is that of one parabolic band with as many electrons and the same conductivity or Seebeck coefficient. Those are of the electrons alone, and count the undoped crystal's own among them.", "While one sign of carrier conducts, the coefficient depends on how the relaxation time changes with energy, and not on its length. The second set of values has scattering in proportion to the density of states, which in doped crystals missed measurements by more, nearly always falling short, and sometimes had the wrong sign.", "The highest power factor is sought among the dopings of 10¹⁷ to 10²¹ per cm³ that give the coefficient the carriers' own sign, and leave the Fermi level within 0.5 eV of the gap.", "Doping only moves the Fermi level in the static crystal's bands, which is crude at 10²¹ per cm³. Phonon drag and polarons are left out, and whether the crystal can be so doped or so heated isn't calculated."], "caution": "Some of these results are doubtful; see the notes after them.", "values": {"net_doping_per_cm3": [1e+18, 1e+19, 1e+20, 1e+21], "seebeck_coefficient_microvolt_per_K": {"300 K": [-367, -218, -71, null], "600 K": [-85, -175, -128, null], "900 K": [-55, -83, -150, null]}, "seebeck_coefficient_with_scattering_by_density_of_states_microvolt_per_K": {"300 K": [-351, -174, -44, null], "600 K": [-234, -214, -88, null], "900 K": [-171, -169, -118, null]}, "conductivity_over_relaxation_time_1e18_per_ohm_m_s": {"300 K": [0.16, 1.4, 14, null], "600 K": [1.7, 2.3, 13, null], "900 K": [5.8, 6.1, 14, null]}, "undoped_seebeck_coefficient_microvolt_per_K": {"300 K": -140, "600 K": -71, "900 K": -51}, "undoped_seebeck_coefficient_with_scattering_by_density_of_states_microvolt_per_K": {"300 K": -433, "600 K": -235, "900 K": -171}, "undoped_conductivity_over_relaxation_time_1e18_per_ohm_m_s": {"300 K": 0.059, "600 K": 1.6, "900 K": 5.8}, "undoped_carriers_of_each_sign_per_cm3": {"300 K": 2.9e+17, "600 K": 8.3e+18, "900 K": 3.1e+19}, "fermi_level_above_the_conduction_band_bottom_eV": {"300 K": [-0.06, 0.01, 0.14, null], "600 K": [-0.05, -0.03, 0.12, null], "900 K": [-0.03, -0.01, 0.1, null]}, "conductivity_mass_in_electron_masses": {"300 K": [0.2, 0.2, 0.21, null], "600 K": [0.2, 0.21, 0.21, null], "900 K": [0.22, 0.22, 0.22, null]}, "seebeck_mass_in_electron_masses": {"300 K": [0.52, 0.52, 0.53, null], "600 K": [0.53, 0.53, 0.53, null], "900 K": [0.53, 0.54, 0.54, null]}, "highest_power_factor_over_relaxation_time_1e10_W_per_m_K2_s": {"300 K": 8.1, "600 K": 22, "900 K": 37}, "doping_at_that_power_factor_per_cm3": {"300 K": 3e+19, "600 K": 1e+20, "900 K": 2e+20}, "seebeck_coefficient_at_that_power_factor_microvolt_per_K": {"300 K": -134, "600 K": -128, "900 K": -114}, "gap_of_these_bands_eV": 0.26}, "structure": {"cell": {"a": 8.742}, "sites": [["Ba", "8c", 0.25, 0.25, 0.25], ["Bi", "4a", 0, 0, 0], ["Bi", "4b", 0.5, 0.5, 0.5], ["O", "24e", 0.2418, 0, 0]], "relaxed_in": "r²SCAN", "starting_structure": "a calculated one from the Materials Project"}, "ground_state": {"method": "r²SCAN", "program": "dft", "energy_above_hull_meV_per_atom": 21, "magnetic_order": "none"}, "notes_on_the_results": {"notes": ["The bands are r²SCAN's, corrected by a fit to HSE06's own levels at 45 k-points. Near the edges the fit misses a point that is left out of it by about 1 meV, on average.", "The bands have a gap of 0.26 eV, against an overlap of 0.09 eV in r²SCAN with spin–orbit coupling.", "Within 0.3 eV of their bottom, the conduction bands have minima at L (4 valleys). Valleys with a barrier of under 15 meV between them count as one.", "If the real crystal has a gap, even HSE06 may leave it too narrow or closed, since the structure was relaxed without one, which can move the bonds that set it.", "The undoped crystal's own electrons and holes change the coefficient by 10 μV/K or more up to 10¹⁸ per cm³ at 300 K, up to 10¹⁹ at 600 K and up to 10²⁰ at 900 K, and the second set's often at heavier doping and lower temperature too. Those values hang on the gap, and on giving electrons and holes the same relaxation time.", "A null Seebeck coefficient at one doping is where the Fermi level would lie over 0.5 eV beyond the gap, which wasn't calculated.", "The remaining notes are on the crystal's structure and ground state.", "The crystal lies 21 meV per atom above another structure of this formula, a measured one (COD 2100570) in space group C2/m.", "The ground state's bands, in r²SCAN, touch or overlap only slightly, and that functional can close a real gap."]}, "run_times": {"this_property": ["r²SCAN+SOC single point with band energies, 6 runs (10 atoms, 7×7×7 k-mesh): from 9 s (bands at 4 k-points) to 31 s (bands at 169 k-points) on 16 vCPUs, summing to 1.7 min.", "Gaussian-process model of a hybrid's correction to the bands, 3 runs: 2 s each on 4 vCPUs (Intel Xeon), summing to 6 s.", "HSE06+SOC single point with band energies, 2 runs (10 atoms, 3×3×3 k-mesh, light settings): 62 s (bands at 18 k-points) and 73 s (bands at 23 k-points) on 16 vCPUs (AMD EPYC).", "BoltzTraP2, band interpolation and Boltzmann transport (10 atoms, 2 bands, 296 irreducible k-points): 6 s on 4 vCPUs (Intel Xeon).", "BoltzTraP2, band interpolation and search for valleys (10 atoms, 2 bands, 296 irreducible k-points): 10 s on 4 vCPUs (Intel Xeon).", "Together these used 65 vCPU-minutes."]}}